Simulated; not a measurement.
{"formula": "K2TlNpBr6", "space_group": "P2_1/c", "property": "magnetic ground state among collinear orders", "method": {"name": "r²SCAN+rVV10", "program": "dft", "known_error": "On compounds of Ce, Yb and the actinides in our tests, it told rightly whether a magnet has a net moment or is an antiferromagnet in 29 of 41, and gave moments to 30 of 43 that have no magnetic order."}, "notes": ["The moments are spins alone, and a site's is that within a sphere whose radius is about 0.4 of its atom's shortest bond.", "The values with spin–orbit coupling rest on a further run, with no atom moved and the spins started along c. All the others leave it out. A small change in an actinide's spin doesn't show that the coupling matters little.", "A partly filled 5f shell has several states in r²SCAN, and a calculation can end in one that is up to 0.1 eV per atom above the lowest, with another gap and another ranking of the magnetic orders.", "The moments on neptunium are the spins alone, without the orbital moment, which opposes the spin and is usually as large or larger. The real moments on neptunium, and their order, may be quite different, or they may vanish.", "r²SCAN puts the filled 5f levels of neptunium too high and the empty ones too low, so the real gap may be much wider than r²SCAN's, as it was by 1.5 to 2 eV in our tests of three dioxides.", "With spin–orbit coupling a gap in r²SCAN+rVV10 is usually too narrow, so it needn't be nearer the real one than the gap without."], "caution": "Some of these results are doubtful; see the notes after them.", "values": {"magnetic_order": "ferromagnetic", "kind_of_order_is_decided_in_this_method": false, "net_moment_μB_per_formula_unit": 4.0, "magnetisation_T": 0.13, "site_moments_μB": {"Np": 3.76}, "with_spin_orbit": {"sizes_of_spin_moments_μB": {"Np": 3.63}, "net_spin_moment_μB_per_formula_unit": 3.88}, "without_it_on_the_same_k_points": {"sizes_of_spin_moments_μB": {"Np": 3.76}, "net_spin_moment_μB_per_formula_unit": 4.0}, "list_of_orders": [{"order": "spins opposed in all of the Np–Np pairs at 7.56 Å and half at 7.78 Å", "energy_meV_per_magnetic_atom": -0.8}, {"order": "spins opposed in all of the Np–Np pairs at 7.56 Å and all at 7.78 Å", "energy_meV_per_magnetic_atom": -0.7}, {"order": "spins opposed in none of the Np–Np pairs at 7.56 Å and all at 7.78 Å", "energy_meV_per_magnetic_atom": -0.6}, {"order": "spins opposed in all of the Np–Np pairs at 7.56 Å and none at 7.78 Å", "energy_meV_per_magnetic_atom": -0.3}, {"order": "parallel spins", "energy_meV_per_magnetic_atom": 0}]}, "structure": {"cell": {"a": 7.56, "b": 8.553, "c": 12.988, "beta": 121.71}, "sites": [["K", "4e", 0.1998, 0.0991, 0.7443], ["Tl", "2a", 0, 0, 0], ["Np", "2d", 0.5, 0, 0.5], ["Br", "4e", 0.1249, 0.1678, 0.4375], ["Br", "4e", 0.2724, 0.7078, 0.4214], ["Br", "4e", 0.4183, 0.0677, 0.261]], "relaxed_in": "r²SCAN+rVV10", "starting_structure": "a calculated one from the Alexandria database"}, "ground_state": {"method": "r²SCAN+rVV10", "program": "dft", "energy_above_hull_meV_per_atom": 50}, "notes_on_the_results": {"notes": ["By their coarse meshes of k-points, the list's energies can be several meV off.", "The magnetic order is undecided, since the lowest states are too close to rank with confidence. One of them has opposed spins and no net moment, and the values are for another. The spins lie 7.6 Å or more apart and hardly couple, so they would be paramagnetic at all but the lowest temperatures.", "This is the lowest state found from 11 collinear starts. The list's distances and energies, per Np, are from rougher runs with fewer k-points, on the structure relaxed from parallel spins. With the full k-points, and relaxed only where that promised a gain, the best other state lies 0.1 meV per Np higher. The list leaves out further states, from +0.9 up."]}}